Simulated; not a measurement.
{"formula": "Ti3WMn2", "space_group": "P4/mmm", "property": "plasma frequency and Fermi velocity", "method": {"name": "r²SCAN", "program": "The DFT code and BoltzTraP2 26.3.1", "known_error": "In our tests on 28 metals, its plasma frequencies missed the measured ones by 13% in the median and were mostly too high, most of all in the magnets Fe and FeSn, at 1.7 and 2.6 times the measured."}, "notes": ["BoltzTraP2 interpolated the bands from 720 irreducible k-points. The sums over the Fermi surface are at 300 K, without spin–orbit coupling. The plasma frequency is Drude's, unscreened. All electrons are taken to have one mean free path λ, which isn't calculated. Correlations that make electrons heavier are left out.", "These are the figures of the magnetic order that is given, and can change much with that order.", "The remaining notes are on the crystal's structure and ground state.", "r²SCAN can give a metal moments that are too large, or that the real one lacks, and can choose the wrong order.", "r²SCAN's large moments on Mn made several metals' volumes over 5% too large in our tests."], "values": {"plasma_frequency_eV": 3.74, "rms_fermi_velocity_1e5_m_per_s": 2.83, "resistivity_times_mean_free_path_1e-16_ohm_m2": 10.7, "lowest_plasma_frequency_eV": 1.57, "highest_plasma_frequency_eV": 4.44, "resistivity_times_mean_free_path_along_best_axis_1e-16_ohm_m2": 7.79, "resistivity_times_mean_free_path_along_worst_axis_1e-16_ohm_m2": 43.5}, "structure": {"cell": {"a": 3.197, "c": 9.078}, "sites": [["Ti", "1a", 0, 0, 0], ["Ti", "2g", 0, 0, 0.3341], ["W", "1d", 0.5, 0.5, 0.5], ["Mn", "2h", 0.5, 0.5, 0.1568]], "relaxed_in": "r²SCAN", "starting_structure": "a calculated one from the Alexandria database"}, "ground_state": {"method": "r²SCAN", "program": "dft", "energy_above_hull_meV_per_atom": 54, "magnetic_order": "antiferromagnetic"}, "notes_on_the_results": {"notes": ["The plasma frequency is 4.44 eV in the ab plane and 1.57 along c, with a root mean square of 3.74. On their own k-mesh, these sums have 1.03 states per eV and atom at the Fermi level.", "The resistivity times λ is 7.79 × 10⁻¹⁶ Ω m² in the ab plane and 43.5 along c, with a harmonic mean of 10.7."]}, "run_times": {"this_property": ["r²SCAN single point with band energies, 8 runs (12 atoms, 484 k-points, spin-polarised): from 17 s (bands at 57 k-points) to 41 s (bands at 320 k-points) on 16 vCPUs (AMD EPYC), summing to 4.0 min.", "BoltzTraP2, band interpolation and Boltzmann transport, 4 runs (12 atoms, 30 bands): from 7 s (57 irreducible k-points) to 11 s (720 irreducible k-points) on 4 vCPUs (Intel Xeon), summing to 33 s.", "Together these used 66 vCPU-minutes."]}}